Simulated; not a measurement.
{"formula": "MgInTiS4", "space_group": "Imma", "property": "infrared spectrum", "method": {"name": "r²SCAN+U (U = 1.4 eV on Ti), from the harmonic vibrations at Γ and the Born charges, with those charges from Berry phases, and with the electronic permittivity in HSE06", "program": "dft", "known_error": "In our tests of r²SCAN on 200 measured infrared and Raman lines of 41 crystals, half of the frequencies were within 1.6% and nine in ten within 7%, soft ones worst, but no intensity was compared with a measurement; none of those tests was on a magnet or was in r²SCAN+U."}, "notes": ["By symmetry, the optical modes are 5Ag + 2B1g + 4B2g + 4B3g, seen in Raman spectra alone; 8B1u + 6B2u + 6B3u, seen in infrared spectra alone; and 4Au, seen in neither.", "Only a few kinds of bond are examined in naming a mode's motion, so it may also stretch others.", "The lines are at their harmonic, transverse frequencies. Stability away from Γ wasn't calculated. Intensities are areas, averaged over directions and for a mole of the formula as it's written. A relative one has the largest as 100, and is null where symmetry forbids the line. Brackets give the direction of the field that is absorbed. Only the main shares of the kinetic energy are given.", "The remaining notes are on the crystal's structure and ground state.", "r²SCAN can choose the wrong magnetic order, or give one to a crystal that really has none."], "caution": "Some of these results are doubtful; see the notes after them.", "values": {"infrared_active_lines": 20, "strongest_line_cm-1": 218, "its_intensity_km_per_mol": 543, "total_intensity_km_per_mol": 3459, "highest_polar_longitudinal_frequency_cm-1": 406, "lines": [{"frequency_cm-1": 64, "symmetry": "B2u (∥ b)", "relative_intensity": 0, "raman_active": false, "kinetic_energy": "In 75%"}, {"frequency_cm-1": 69, "symmetry": "Au", "relative_intensity": null, "raman_active": false, "kinetic_energy": "In 83%"}, {"frequency_cm-1": 96, "symmetry": "B2u (∥ b)", "relative_intensity": 0, "raman_active": false, "kinetic_energy": "In 47%, S 24%, Mg 19%"}, {"frequency_cm-1": 98, "symmetry": "B1g", "relative_intensity": null, "raman_active": true, "kinetic_energy": "S 100%"}, {"frequency_cm-1": 100, "symmetry": "B3u (∥ a)", "relative_intensity": 2, "raman_active": false, "kinetic_energy": "Ti 38%, S 33%, In 29%"}, {"frequency_cm-1": 108, "symmetry": "B1u (∥ c)", "relative_intensity": 6, "raman_active": false, "kinetic_energy": "In 61%, Ti 24%"}, {"frequency_cm-1": 112, "symmetry": "B1u (∥ c)", "relative_intensity": 0, "raman_active": false, "kinetic_energy": "In 47%, S 22%, Mg 18%"}, {"frequency_cm-1": 128, "symmetry": "B3u (∥ a)", "relative_intensity": 2, "raman_active": false, "kinetic_energy": "S 40%, Ti 35%, Mg 22%"}, {"frequency_cm-1": 140, "symmetry": "Au", "relative_intensity": null, "raman_active": false, "kinetic_energy": "Ti 73%, S 22%"}, {"frequency_cm-1": 142, "symmetry": "B3g", "relative_intensity": null, "raman_active": true, "kinetic_energy": "S 80%, Mg 20%"}, {"frequency_cm-1": 179, "symmetry": "B2g", "relative_intensity": null, "raman_active": true, "kinetic_energy": "S 62%, Mg 38%"}, {"frequency_cm-1": 179, "symmetry": "Ag", "relative_intensity": null, "raman_active": true, "kinetic_energy": "S 68%, Mg 32%"}, {"frequency_cm-1": 188, "symmetry": "B3g", "relative_intensity": null, "raman_active": true, "kinetic_energy": "S 63%, Mg 37%"}, {"frequency_cm-1": 196, "symmetry": "B2g", "relative_intensity": null, "raman_active": true, "kinetic_energy": "S 88%"}, {"frequency_cm-1": 200, "symmetry": "B1g", "relative_intensity": null, "raman_active": true, "kinetic_energy": "S 100%", "motion": "stretches Ti–S"}, {"frequency_cm-1": 201, "symmetry": "Ag", "relative_intensity": null, "raman_active": true, "kinetic_energy": "S 86%"}, {"frequency_cm-1": 212, "symmetry": "B1u (∥ c)", "relative_intensity": 52, "raman_active": false, "kinetic_energy": "S 52%, In 33%"}, {"frequency_cm-1": 215, "symmetry": "B2u (∥ b)", "relative_intensity": 21, "raman_active": false, "kinetic_energy": "S 79%"}, {"frequency_cm-1": 218, "symmetry": "B3u (∥ a)", "relative_intensity": 100, "raman_active": false, "kinetic_energy": "S 54%, Ti 46%", "motion": "stretches Ti–S"}, {"frequency_cm-1": 231, "symmetry": "B2u (∥ b)", "relative_intensity": 86, "raman_active": false, "kinetic_energy": "S 74%, In 23%"}, {"frequency_cm-1": 232, "symmetry": "B3u (∥ a)", "relative_intensity": 52, "raman_active": false, "kinetic_energy": "S 58%, In 25%"}, {"frequency_cm-1": 236, "symmetry": "Au", "relative_intensity": null, "raman_active": false, "kinetic_energy": "S 73%, Ti 20%", "motion": "stretches Ti–S"}, {"frequency_cm-1": 251, "symmetry": "B1u (∥ c)", "relative_intensity": 14, "raman_active": false, "kinetic_energy": "S 48%, Ti 32%"}, {"frequency_cm-1": 268, "symmetry": "B3g", "relative_intensity": null, "raman_active": true, "kinetic_energy": "S 91%"}, {"frequency_cm-1": 272, "symmetry": "Ag", "relative_intensity": null, "raman_active": true, "kinetic_energy": "S 87%"}, {"frequency_cm-1": 273, "symmetry": "Au", "relative_intensity": null, "raman_active": false, "kinetic_energy": "S 89%"}, {"frequency_cm-1": 276, "symmetry": "B2g", "relative_intensity": null, "raman_active": true, "kinetic_energy": "S 89%", "motion": "stretches Ti–S"}, {"frequency_cm-1": 277, "symmetry": "B1u (∥ c)", "relative_intensity": 66, "raman_active": false, "kinetic_energy": "S 55%, Ti 38%", "motion": "stretches Ti–S"}, {"frequency_cm-1": 289, "symmetry": "B3u (∥ a)", "relative_intensity": 39, "raman_active": false, "kinetic_energy": "Ti 50%, Mg 35%", "motion": "stretches Ti–S"}, {"frequency_cm-1": 293, "symmetry": "B2u (∥ b)", "relative_intensity": 2, "raman_active": false, "kinetic_energy": "Mg 49%, Ti 43%"}, {"frequency_cm-1": 296, "symmetry": "B1u (∥ c)", "relative_intensity": 3, "raman_active": false, "kinetic_energy": "Ti 42%, Mg 35%, S 20%", "motion": "stretches Ti–S"}, {"frequency_cm-1": 340, "symmetry": "B3g", "relative_intensity": null, "raman_active": true, "kinetic_energy": "S 65%, Mg 35%", "motion": "stretches Mg–S"}, {"frequency_cm-1": 342, "symmetry": "B1u (∥ c)", "relative_intensity": 12, "raman_active": false, "kinetic_energy": "S 74%, Ti 19%", "motion": "stretches Ti–S"}, {"frequency_cm-1": 343, "symmetry": "Ag", "relative_intensity": null, "raman_active": true, "kinetic_energy": "S 77%, Mg 23%", "motion": "stretches Mg–S"}, {"frequency_cm-1": 348, "symmetry": "B2g", "relative_intensity": null, "raman_active": true, "kinetic_energy": "S 60%, Mg 40%", "motion": "stretches Mg–S"}, {"frequency_cm-1": 349, "symmetry": "B3u (∥ a)", "relative_intensity": 51, "raman_active": false, "kinetic_energy": "S 65%, Mg 26%", "motion": "stretches Mg–S"}, {"frequency_cm-1": 350, "symmetry": "B2u (∥ b)", "relative_intensity": 77, "raman_active": false, "kinetic_energy": "S 64%, Ti 19%, Mg 16%", "motion": "stretches Ti–S and Mg–S"}, {"frequency_cm-1": 366, "symmetry": "B1u (∥ c)", "relative_intensity": 50, "raman_active": false, "kinetic_energy": "S 75%, Mg 19%", "motion": "stretches Mg–S"}, {"frequency_cm-1": 367, "symmetry": "Ag", "relative_intensity": null, "raman_active": true, "kinetic_energy": "S 82%, Mg 18%", "motion": "stretches Mg–S"}]}, "structure": {"cell": {"a": 7.332, "b": 7.536, "c": 10.797}, "sites": [["Mg", "4e", 0, 0.25, 0.6259], ["In", "4a", 0, 0, 0], ["Ti", "4c", 0.25, 0.25, 0.25], ["S", "8h", 0, 0.0204, 0.2463], ["S", "8i", 0.2427, 0.25, 0.0171]], "relaxed_in": "r²SCAN", "starting_structure": "a calculated one from the Materials Project"}, "ground_state": {"method": "r²SCAN", "program": "dft", "energy_above_hull_meV_per_atom": 55, "magnetic_order": "antiferromagnetic"}, "notes_on_the_results": {"notes": ["In r²SCAN the gap is under 0.3 eV, so the crystal was relaxed again in r²SCAN+U, with a U of 1.4 eV on Ti. These results are for that crystal, and the structure that is given is the one from which it began. The new cell is 0.8% larger, and its gap on the k-mesh is 1.17 eV. In our tests HSE06's electronic permittivity was 5% below the measured one in MnO, and 7 to 25% below PBEsol+U's in four oxides.", "The second strongest line, at 231 cm⁻¹, is 86% as strong as the strongest, so a small error could make them change places.", "The Born charges, as means over directions and each element's atoms, are 2.32 for Mg, 3.35 for In, 3.18 for Ti and −2.21 for S. A line's dipole needn't follow from the mean Born charges, since their principal values run from 2.49 to 4.81 for In and from 2.13 to 4.75 for Ti.", "The remaining notes are on the crystal's structure and ground state.", "Calculated moments can open a gap as narrow as this crystal's in one that is really a metal, as r²SCAN's do in TaSe₂, though a real gap may also be wider."]}, "run_times": {"this_property": ["r²SCAN+U single point, 4 runs (14 atoms, spin-polarised): from 12 s (16 k-points, light settings) to 33 s (45 k-points) on 4 vCPUs (Intel Xeon), summing to 91 s.", "r²SCAN+U single point (14 atoms, 5×5×5 k-mesh, spin-polarised): 7 s on 16 vCPUs (AMD EPYC).", "r²SCAN+U search for the lowest filling of the orbitals, 2 runs (14 atoms, 2×2×2 k-mesh, spin-polarised, light settings): 18 to 69 s each on 4 vCPUs (Intel Xeon).", "r²SCAN+U relaxation (14 atoms, 45 k-points, spin-polarised, 5 steps): 18 s on 16 vCPUs (Intel Xeon).", "r²SCAN+U single point with band energies, 2 runs (14 atoms, 5×5×5 k-mesh, spin-polarised): 13 s (bands at 88 k-points) and 18 s (bands at 25 k-points) on 16 vCPUs.", "r²SCAN+U finite-difference Γ-point phonons with their ground state (14 atoms, 72 k-points, spin-polarised): 26 min on 16 vCPUs (Intel Xeon).", "r²SCAN+U single point with Berry-phase polarisation, 16 runs (14 atoms, 5×5×5 k-mesh, spin-polarised): 12 s to 2.2 min each on 16 vCPUs, summing to 16 min.", "HSE06 single point (14 atoms, 3×3×3 k-mesh, spin-polarised): 6.3 min on 16 vCPUs (Intel Xeon).", "HSE06 DFPT permittivity and Born charges with their ground state (14 atoms, 3×3×3 k-mesh, further k-points of its own for the field's response, spin-polarised): 13 min on 32 vCPUs (Intel Xeon).", "Together these used 21 vCPU-hours."]}}